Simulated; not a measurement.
{"formula": "In12Ga6Bi", "space_group": "P-1", "property": "relaxed structure and formation energy", "method": {"name": "r²SCAN", "program": "dft", "known_error": "On alloys and other crystals with few anions or none in our tests, it missed measured formation enthalpies by 0.05 eV per atom and volumes by 1.5% on average. Its competing phases and elements may have used any of our builds. Put on one zero, their energies agreed within 0.13 meV per atom in nine of ten, but about one magnetic run in fifty ended in another state."}, "notes": ["DFT took every step of the relaxation. No distortion of lower symmetry was looked for, except any that an order of spins or orbitals brings, so the crystal may be unstable against one.", "The hull is built from a list of measured and predicted phases of these elements, in the same method. Most of those were relaxed by a learned potential and then loosely by DFT, which in a few left the potential's cell as it was.", "Without spin–orbit coupling, which lowers free atoms of Tl, Pb, Bi and Po, the cohesive energy is too high.", "The states at the Fermi level are averaged over about 0.1 eV.", "A label such as In1 counts that element's sites, in the structure's order.", "The formation energy is relative to tetragonal In, α-Ga and rhombohedral Bi.", "Our list of phases has no other structure of this formula, so none was compared."], "caution": "Some of these results are doubtful; see the notes after them.", "values": {"formation_energy_eV_per_atom": 0.042, "energy_above_hull_meV_per_atom": 63, "cohesive_energy_eV_per_atom": 2.49, "band_gap_eV": 0.0, "states_at_fermi_level_per_eV_per_atom": 0.4, "unenhanced_sommerfeld_coefficient_mJ_per_K2_per_mol_of_atoms": 0.95, "density_g_per_cm3": 6.94, "volume_Å3_per_atom": 25.26, "magnetic_order": "none", "formation_energy_with_spin_orbit_eV_per_atom": 0.042, "band_gap_with_spin_orbit_eV": 0.0, "states_at_fermi_level_with_spin_orbit_per_eV_per_atom": 0.4, "dimensions_of_bonding": 3, "is_polar": false, "nearest_neighbours_Å": {"Ga–Ga": 2.57, "In–Ga": 2.79, "In–Bi": 3.14}, "neighbours": {"In1": "2 Ga at 2.79 and 3.41 Å, 3 In (1 at 2.93, 1 at 3.19 and 1 at 3.25 Å) and 1 Bi at 3.25 Å", "In2": "3 Ga (1 at 2.84, 1 at 2.95 and 1 at 2.96 Å), 5 In at 3.14 to 3.36 Å and 1 Bi at 3.21 Å", "In3": "2 Ga at 2.81 and 2.84 Å and 6 In at 2.93 to 3.41 Å", "In4": "4 Ga at 2.84 to 3.09 Å and 5 In (3 at 3.13 to 3.15 and 2 at 3.61 to 3.66 Å)", "In5": "3 Ga (1 at 2.90, 1 at 2.91 and 1 at 2.97 Å), 6 In at 3.03 to 3.66 Å and 1 Bi at 3.27 Å", "In6": "2 Ga at 2.92 and 2.93 Å, 6 In at 3.03 to 3.57 Å and 1 Bi at 3.14 Å", "Ga1": "1 Ga at 2.57 Å and 6 In at 2.79 to 2.96 Å", "Ga2": "2 Ga at 2.57 and 2.64 Å (118° apart) and 5 In at 2.93 to 3.41 Å", "Ga3": "2 Ga at 2.64 and 2.85 Å and 5 In at 2.84 to 3.04 Å", "Bi": "8 In at 3.14 to 3.27 Å"}, "lowest_mixture_of_other_formulas": [{"formula": "In", "space_group": "Cmce", "share_of_atoms": 0.579, "formation_energy_eV_per_atom": -0.019, "lies_below_the_elements_reference": true, "structure_is_by_analogy": true}, {"formula": "Ga", "share_of_atoms": 0.316}, {"formula": "InBi", "space_group": "F-43m", "share_of_atoms": 0.105, "formation_energy_eV_per_atom": -0.087, "structure_is_from": "the Materials Project"}], "energy_above_that_mixture_meV_per_atom": 63}, "structure": {"cell": {"a": 6.79, "b": 7.297, "c": 9.867, "alpha": 92.38, "beta": 100.61, "gamma": 91.49}, "sites": [["In", "2i", -0.0209, 0.8741, 0.3092], ["In", "2i", 0.1996, 0.4028, 0.0784], ["In", "2i", 0.1657, 0.7676, 0.6155], ["In", "2i", 0.2369, 0.4579, 0.3993], ["In", "2i", 0.3991, 1.0381, 0.2428], ["In", "2i", 0.6226, 0.2197, 0.0429], ["Ga", "2i", 0.1405, 0.481, 0.794], ["Ga", "2i", 0.4785, 0.3493, 0.7658], ["Ga", "2i", 0.4959, 0.8056, 0.4772], ["Bi", "1a", 0, 0, 0]], "relaxed_in": "r²SCAN", "before_relaxation": {"source": "a calculated one from the Alexandria database", "space_group": "P-1", "cell": {"a": 8.089, "b": 8.18, "c": 8.69, "alpha": 110.45, "beta": 104.64, "gamma": 106.22}, "sites": [["In", "2i", 0.1166, 0.9457, 0.3744], ["In", "2i", 0.1722, 0.445, 0.0525], ["In", "2i", 0.2032, 0.8603, 0.7141], ["In", "2i", 0.2625, 0.3924, 0.4301], ["In", "2i", 0.3508, 0.8734, 0.1297], ["In", "2i", 0.4833, 0.294, 0.1494], ["Ga", "2i", 0.0521, 0.4677, 0.6893], ["Ga", "2i", 0.336, 0.288, 0.7622], ["Ga", "2i", 0.4432, 0.7945, 0.4653], ["Bi", "1a", 0, 0, 0]]}}, "notes_on_the_results": {"notes": ["The values with spin–orbit coupling rest on a further run, with no atom moved. All the others leave it out. The coupling's change in the states at the Fermi level is only rough, above all near a band's edge, since its tetrahedra aren't corrected for the bands' curvature.", "The crystal's relaxation moved far from the starting structure.", "Started from a learned potential's guess instead, DFT relaxes the crystal into another form, which isn't clearly lower.", "The InBi in the mixture lies 63 meV per atom below a measured form, which is in space group P4/nmm (COD 9008957).", "No moments survive from a start with parallel spins."]}, "run_times": {"relaxation_and_ground_state": ["The learned potential PET-MAD, first guess at the structure, which DFT may not use (19 atoms): 16 s on 4 vCPUs (AMD EPYC).", "r²SCAN single point, 8 runs (19 atoms): from 5 s (72 k-points, light settings) to 36 s (196 k-points) on 16 vCPUs, summing to 2.0 min.", "r²SCAN relaxation, 7 runs (19 atoms): from 19 s (36 k-points, 2 steps) to 3.9 min (80 k-points, 29 steps) on 16 vCPUs, summing to 15 min.", "r²SCAN single point with band energies (19 atoms, 96 k-points, bands at 274 k-points): 27 s on 16 vCPUs (AMD EPYC).", "r²SCAN single point with density of states (19 atoms, 40 k-points, 320-point k-mesh for the density of states): 20 s on 16 vCPUs (AMD EPYC).", "r²SCAN+SOC single point with density of states (19 atoms, 40 k-points, 320-point k-mesh for the density of states): 2.0 min on 16 vCPUs (Intel Xeon).", "Together these used 5.2 vCPU-hours."]}}